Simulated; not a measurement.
{"molecule": "GaH(OMe)", "what": "The cross section and rate for the ionisation of hydrido(methoxo)gallium by electrons, with its polarisability, in the gas", "formula": "CH4GaO", "ligands": {"OMe": "methoxo"}, "about": "Each species is calculated as one molecule in vacuum, in its lowest form found. Molecules are chosen to fill series, and some have never been made.", "series": ["The ions of MH(OMe), in the gas", "The ions of Ga(OMe)X, in the gas", "The ions of GaHX, in the gas", "The ions of GaHₙ(OMe), in the gas", "The ions of GaH₂₋ₙ(OMe)ₙ, in the gas", "The ions of GaH(OMe)ₙ, in the gas"], "method": {"structure": "The lowest form found of the neutral, a doublet, from starts that the learned potential OrbMol-v2 proposed. It was relaxed in ωB97X-D3(BJ), in PySCF.", "cross_section": "The binary-encounter-Bethe (BEB) model of Kim and Rudd (Phys. Rev. A 50, 3954), a formula with no fitted constant, on the binding and kinetic energies of Hartree–Fock orbitals from PySCF 2.15.1. Those are in def2-TZVP. The level with the largest share (99%) of the orbital that ωB97X-D3(BJ)'s ion lacks is moved to ωB97M-V's vertical ionisation energy, as is any that lies above that, and the others keep Hartree–Fock's energies, which are often too deep. The rates depend strongly on those levels, so they're rougher than the peak. It's the total over all the ions that a collision gives, but leaves out excitation followed by autoionisation. Orbitals of like energies are listed together. Atoms beyond Ne have that basis uncontracted, and SBKJC core potentials, after Huo and Kim (Chem. Phys. Lett. 319, 576). Ionisation from those cores is left out.", "on_G₀W₀'s_levels": "The same sum, on ωB97X-D3(BJ)'s orbitals in that basis, with their binding energies from PySCF's G₀W₀ (density-fitted, by analytic continuation), and with no level moved. Each estimates a band of the photoelectron spectrum, without spin–orbit coupling, though beyond about 20 eV a real band often breaks up into satellites. Levels that DFT puts deeper than 40 eV only keep DFT's energies, and are marked so. A level's make-up is Löwdin's, in the free atoms' orbitals. Each spin has levels of its own, which only roughly stand for the ion's multiplets.", "dipole_and_polarisability": "ωB97M-V without its VV10 term, in PySCF, with all electrons in x2c-TZVPPall and diffuse functions. The polarisability is the electronic part alone, from the dipole in small static fields."}, "checks_against_measurements": ["On 13 measured peak cross sections of main-group molecules (etchants, CO2 and halides of Si, Ga, Ge and Sn), BEB on Hartree–Fock's levels is off by a mean of 1.54 Å² (20.6%), and it misses the limits that were set beforehand (20% in values, 50% in their differences, and 85% of those with the right sign). Its mean signed error is -9.8%, and its largest is 3.71 Å². Its differences between related molecules are 38% off, and 10 of the 11 that are clearly not zero have the right sign. On those 13, BEB on G₀W₀'s levels is off by 22.7%, and misses the limits too. On 7 more (alcohols, oxides of nitrogen and C2H2), which are too few to judge, the two are off by 12.5% and 20.6%, or 16.1% and 19.5% with a rough value for SiMe4.", "The rates, and the cross sections away from the peak, aren't checked.", "On 240 measured photoelectron bands up to 20 eV, of 50 small closed-shell molecules with no metal (matched in order), G₀W₀ is off by a mean of 0.24 eV (1.6%) and at most 1.0 eV, which passes the limit of 3% that was set beforehand. On 58 measured first bands of closed shells, many with heavy atoms, G₀W₀ is off by a mean of 0.15 eV (1.3%) and at most 0.5 eV, which passes the limit of 3% that was set beforehand. Radicals' aren't checked.", "On 16 measured polarisabilities (of hydrides, halides, three metallocenes and OsO4), ωB97M-V is off by a mean of 0.31 Å³ (3.6%), which passes the limit of 6% that was set beforehand, as do its trends. It had no case like this one, so this counts as unchecked."], "vertical_ionisation_energy_eV": {"ωB97M-V": 8.13, "PBE0-D3(BJ)": 8.13, "r²SCAN-D4": 8.19, "B2GP-PLYP-D3(BJ)": 8.06, "CCSD(T)": 8.05}, "Hartree–Fock_orbitals_[binding_eV,kinetic_eV,electrons]": [[8.6, 24.9, 1, "moved to the ionisation energy"], [11.6, 50.3, 3], [12.4, 46.7, 1], [12.9, 32.9, 1], [14.1, 33.2, 1], [16.1, 39.1, 2], [16.4, 33.9, 2], [17.2, 41.1, 1], [17.7, 39.9, 1], [24.5, 46.2, 2], [32.0, 347.0, 10], [35.8, 88.0, 2], [123.2, 166.7, 6], [179.2, 88.6, 2], [306.5, 436.0, 2], [558.6, 794.5, 2]], "BEB_cross_section_Å²": {"10 eV": 0.241, "12 eV": 0.517, "15 eV": 1.3, "20 eV": 2.87, "30 eV": 5.2, "50 eV": 7.22, "70 eV": 7.75, "100 eV": 7.67, "200 eV": 6.35, "500 eV": 3.97, "1000 eV": 2.51}, "its_peak": {"eV": 80, "Å²": 7.79}, "BEB_rate_coefficient_for_Maxwellian_electrons_m³_per_s": {"kT = 2 eV": {"value": 3.1e-16, "with_the_methods'_highest_and_lowest_ionisation_energies": [3e-16, 3.2e-16]}, "kT = 3 eV": {"value": 2e-15, "with_the_methods'_highest_and_lowest_ionisation_energies": [1.9e-15, 2e-15]}, "kT = 5 eV": {"value": 1.1e-14, "with_the_methods'_highest_and_lowest_ionisation_energies": [1.1e-14, 1.1e-14]}, "kT = 10 eV": {"value": 5.4e-14, "with_the_methods'_highest_and_lowest_ionisation_energies": [5.4e-14, 5.4e-14]}}, "on_G₀W₀'s_levels": {"G₀W₀_levels_[binding_eV,kinetic_eV,electrons,make-up]": [[8.2, 29.4, 1, "40% Ga 4p, 28% Ga 4s"], [10.5, 55.4, 2, "70% O 2p"], [10.7, 51.3, 1, "58% O 2p, 22% H 1s"], [11.3, 49.4, 1, "52% O 2p, 24% H 1s"], [12.5, 36.8, 1, "34% H 1s, 24% Ga 4s"], [13.3, 40.3, 1, "33% H 1s, 21% O 2p"], [15.2, 34.5, 4, "46% C 2p, 24% H 1s"], [16.2, 41.5, 2, "38% O 2p, 22% C 2p"], [21.9, 56.6, 2, "35% C 2s, 31% H 1s"], [26.5, 348.7, 10, "98% Ga 3d"], [30.3, 76.9, 2, "64% O 2s"], [105.2, 165.6, 6, "100% Ga 3p", "DFT's"], [156.1, 87.9, 2, "100% Ga 3s", "DFT's"], [280.5, 435.6, 2, "99% C 1s", "DFT's"], [522.5, 793.9, 2, "100% O 1s", "DFT's"]], "BEB_cross_section_Å²": {"10 eV": 0.208, "12 eV": 0.628, "15 eV": 1.52, "20 eV": 3.35, "30 eV": 5.87, "50 eV": 8.08, "70 eV": 8.63, "100 eV": 8.53, "200 eV": 7.08, "500 eV": 4.44, "1000 eV": 2.81}, "its_peak": {"eV": 78, "Å²": 8.67}, "BEB_rate_coefficient_for_Maxwellian_electrons_m³_per_s": {"kT = 2 eV": 3.4e-16, "kT = 3 eV": 2.2e-15, "kT = 5 eV": 1.3e-14, "kT = 10 eV": 6.1e-14}, "agreement": "Its first level, at 8.18 eV, is 1% above ωB97M-V's vertical ionisation energy. Its peak is 11% above that on Hartree–Fock's levels, and its rate at kT = 3 eV is 14% above theirs."}, "in_ωB97M-V": {"dipole_moment_D": 1.3, "mean_polarisability_Å³": 8.01}, "atoms_in_ωB97X-D3(BJ)_Å": "Ga 0.000 0.000 0.000; H -1.495 0.494 0.252; C 2.333 1.038 -1.319; O 0.984 1.170 -0.930; H 2.922 1.858 -0.894; H 2.410 1.092 -2.410; H 2.780 0.092 -0.992", "run_times": ["ωB97X-D3(BJ) relaxations of a neutral species, with its vibrations, and its single points in four functionals and with spin–orbit coupling, and its ions at that structure, its Hartree–Fock orbitals and its dipole in small fields, in PySCF (7 atoms): 319 s on 4 vCPUs (AMD EPYC).", "ωB97X-D3(BJ) single points of a neutral and its cation, with the neutral's Hartree–Fock orbitals and G0W0 levels, in PySCF (7 atoms): 49 s on 4 vCPUs (AMD EPYC)."]}